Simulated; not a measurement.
{"formula": "KCuScCl6", "space_group": "C2", "property": "magnetic ground state among collinear orders", "method": {"name": "r²SCAN+rVV10", "program": "dft", "known_error": "On insulators without a U in our tests, it told rightly whether a magnet has a net moment or is an antiferromagnet in 124 of 135, missed measured ordered moments by 0.4 μB on average, and gave an order to 9 of 22 that really have none. Its competing phases and elements may have used any of our builds. Put on one zero, their energies agreed within 0.13 meV per atom in nine of ten, but about one magnetic run in fifty ended in another state."}, "notes": ["The moments are spins alone, and a site's is that within a sphere whose radius is about 0.4 of its atom's shortest bond.", "A label such as Cl1 counts that element's sites, in the structure's order.", "Without a U, the gap in r²SCAN+rVV10 of a compound with moments on an open d shell can be several times too narrow."], "caution": "Some of these results are doubtful; see the notes after them.", "structure": {"cell": {"a": 6.709, "b": 10.586, "c": 6.713, "beta": 95.1}, "sites": [["K", "2a", 0, 0, 0], ["Cu", "2b", 0, 0.3111, 0.5], ["Sc", "2b", 0, 0.6557, 0.5], ["Cl", "4c", 0.1194, 0.4676, 0.714], ["Cl", "4c", 0.1771, 0.7911, 0.7434], ["Cl", "4c", 0.1854, 0.1605, 0.6821]], "relaxed_in": "r²SCAN+rVV10", "starting_structure": "a calculated one from the Alexandria database"}, "values": {"magnetic_order": "ferromagnetic", "kind_of_order_is_decided_in_this_method": false, "net_moment_μB_per_formula_unit": 1.0, "magnetisation_T": 0.049, "site_moments_μB": {"Cu": 0.59, "Cl1": 0.09, "Cl3": 0.07}, "list_of_orders": [{"order": "spins opposed in none of the Cu–Cu pairs at 6.27 Å and half at 6.71 Å", "energy_meV_per_magnetic_atom": -0.2}, {"order": "spins opposed in half of the Cu–Cu pairs at 6.27 Å and all at 6.71 Å", "energy_meV_per_magnetic_atom": -0.2}, {"order": "spins opposed in half of the Cu–Cu pairs at 6.27 Å and half at 6.71 Å", "energy_meV_per_magnetic_atom": -0.2}, {"order": "parallel spins", "energy_meV_per_magnetic_atom": 0}, {"order": "spins opposed in all of the Cu–Cu pairs at 6.27 Å and none at 6.71 Å", "energy_meV_per_magnetic_atom": 0.1}]}, "ground_state": {"method": "r²SCAN+rVV10", "program": "dft", "energy_above_hull_meV_per_atom": 27}, "notes_on_the_results": {"notes": ["By their coarse meshes of k-points, the list's energies can be several meV off.", "The lowest orders that were compared lie within 1 meV per magnetic atom of each other, so in this method the crystal would order only below about 10 K, if at all, unless other pairs of spins couple more strongly.", "The magnetic order is undecided, since the lowest states are too close to rank with confidence. One of them has opposed spins and no net moment, and the values are for another.", "No state is clearly lower than this one, of those found from seven collinear starts. The list's distances and energies, per Cu, are from rougher runs with fewer k-points, on the structure relaxed from parallel spins. With the full k-points, and relaxed only where that promised a gain, the best other state lies 0.1 meV per Cu lower. That is so slight that parallel spins are shown by convention. The gap depends on the order: in r²SCAN+rVV10 and on the same k-points, another state, with opposed spins and no net moment, has a gap that is 0.07 eV wider. The list leaves out further states, from +0.1 up."]}}